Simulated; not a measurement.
{"material": "amorphous SiO₂/largely crystalline HfO₂ with an oxide layer of 50% Ga and 50% V", "family": "dipole layers between amorphous silica and largely crystalline hafnia", "design": {"dopant": "V", "codopant": "Ga", "share": 50}, "added_cations_1e14_per_cm2": {"Ga": 3.63, "V": 3.63}, "method": "Learned potentials made this structure. NEP89 quenched the two films, and PET-MAD relaxed them, and then, with every mass set to 25 u, melted the middle of the stack at 5000 K, held it at 3200 K for 4.5 ps, cooled it to 1400 K in 9 ps and then to 100 K, and relaxed it. r²SCAN at 500 eV (PAW, Γ point, dipole correction) then relaxed it for up to 12 steps, towards 0.12 eV/Å. Atoms tagged 0 stayed where the potentials put them, and those tagged 2 moved as one body. The undoped stacks' and crystalline oxides' values were calculated beforehand in the DFT code, with the same PAW files. A threshold shift is the vacuum step of a blank, which is the same stack with a layer of HfO₂, less this stack's.", "check_against_measurements": "This method missed its check: for six elements, differences between mean shifts were 0.32 V off, where 0.25 was allowed and predicting no change gives 0.44. That supports a large change's direction, and not its size. The other quantities are unchecked. No measured shift was compared for Ga. No measured shift was compared for V.", "limits": "There is no silicon channel, gate metal or fixed charge, and the layer was put at the interface by hand. The potentials have no explicit long-range electrostatics. PET-MAD's energies favour large dipoles more than r²SCAN's do, so it probably exaggerates differences between layers. The slab's free faces can set its gap. The melt's height is fixed by an assumed volume for each oxide, which the added thickness mostly repeats.", "note": "This is one small glass. Its step scatters from glass to glass by 0.6 to 1.2 V, depending on the layer, so only the mean of many is a prediction. A state's shares are as the DFT code divides it among the atoms, and another division would give other shares.", "zero_of_the_shifts": "The blank only adds HfO₂ to HfO₂, which should shift nothing, yet its vacuum step lies 0.26 ± 0.05 V from that of the stack with no layer, for an unknown cause. So the zero of these shifts is unsure by about that much, and those from the blank were mostly more negative than the measured ones. This layer's mean shift is negative from the blank and positive from the stack with no layer, so the calculation doesn't show which way it moves a threshold.", "threshold_shift_of_all_cells_V": {"mean": -0.063, "standard_error": 0.073, "cells": 124, "mean_from_the_stack_with_no_layer": 0.216}, "r2SCAN": {"vacuum_step_hafnia_less_silica_eV": -0.295, "slab_gap_eV": 2.056, "highest_filled_state_shares": {"O": 0.95, "Si": 0.0, "Hf": 0.04, "Ga": 0.01, "V": 0.0}, "lowest_empty_state_shares": {"O": 0.27, "Si": 0.01, "Hf": 0.0, "Ga": 0.03, "V": 0.69}, "threshold_shift_V": -1.294, "largest_force_left_eV_per_angstrom": 0.112, "dopants": {"Ga": {"effective_coordination_number": 4.41, "oxygen_bond_angstrom": 1.905, "share_of_its_oxygens_on_Si": 0.35, "share_of_its_oxygens_on_Hf": 0.53}, "V": {"effective_coordination_number": 3.94, "oxygen_bond_angstrom": 1.731, "share_of_its_oxygens_on_Si": 0.38, "share_of_its_oxygens_on_Hf": 0.44}}, "Si_O_Si_bridges": 40, "oxygens_on_one_Si": 15, "O_O_bonds": 0}, "structure_from_the_learned_potentials": {"cell_angstrom": [10.5, 10.5, 29.0], "elements": "O Si O O Si O O O O O O O Si Si O O Si Si O O Si O O O O O O Si Si O Si Si O Si Si Si O Si O O O Si Si O O O O O Si Si O O Si Si O O O O O O Si O O O O Si O O O O Si O O O O Hf O O Hf O O O O O O O Hf O O O O O O Hf O O O O Hf O O O Hf Hf O O Hf Hf O O O O O O O O Hf O Hf O Hf Hf O Hf O Hf O Hf O Hf Hf O Hf O O Hf O Hf Hf O O Hf O Hf O O Ga V Ga O O O Ga O O O V O O Ga V O O O O V O O", "tags": "111010100010011100000100100111111011000101011111000100100001010010110010122222112211112221212122112212111122211111121222122221212111212122211211111111111111111111111111", "positions_angstrom": [[3.964, 5.45, 10.292], [1.82, 8.193, 11.866], [9.905, 2.255, 11.139], [10.174, 3.996, 5.08], [2.888, 0.033, 13.637], [6.128, 1.006, 5.558], [5.528, 1.296, 9.952], [4.032, 7.667, 8.182], [0.287, 7.834, 7.396], [8.171, 8.088, 7.746], [2.697, 1.515, 12.959], [9.475, 1.37, 5.472], [5.433, 10.312, 6.453], [3.571, 4.212, 9.412], [9.804, 8.58, 9.718], [8.993, 10.374, 11.488], [9.619, 8.668, 8.146], [2.504, 10.096, 6.714], [2.319, 4.42, 5.459], [2.261, 8.677, 5.912], [0.765, 8.012, 5.852], [6.85, 7.008, 9.769], [1.303, 0.606, 6.341], [10.314, 9.224, 5.241], [8.335, 7.821, 11.766], [5.412, 8.695, 6.135], [7.575, 3.194, 5.382], [0.579, 5.734, 13.13], [5.337, 10.444, 10.882], [4.952, 6.993, 15.785], [6.818, 7.782, 11.191], [8.591, 1.326, 11.015], [10.289, 4.264, 9.638], [4.936, 7.294, 6.878], [4.232, 5.649, 15.284], [9.778, 3.866, 11.117], [6.409, 2.52, 7.685], [6.594, 1.3, 8.746], [6.242, 6.45, 7.325], [3.274, 2.876, 10.191], [8.523, 5.543, 8.304], [9.457, 8.872, 11.272], [10.264, 0.127, 6.125], [8.039, 1.3, 9.461], [9.706, 6.374, 13.634], [2.768, 9.28, 12.592], [5.728, 7.046, 12.086], [6.533, 9.388, 10.992], [9.132, 2.937, 5.789], [0.816, 5.0, 5.713], [6.099, 10.469, 7.935], [2.264, 7.97, 10.295], [6.217, 2.586, 6.059], [9.75, 4.507, 8.178], [1.751, 6.731, 12.573], [9.269, 3.171, 7.393], [0.504, 5.069, 7.311], [4.152, 6.164, 6.001], [0.719, 6.55, 5.148], [4.181, 9.579, 10.203], [3.755, 4.588, 6.232], [1.136, 4.834, 14.379], [2.544, 9.824, 8.306], [3.454, 4.271, 7.795], [0.329, 8.741, 12.057], [7.463, 6.754, 8.318], [3.929, 5.498, 13.71], [8.237, 4.246, 11.507], [3.888, 0.28, 6.312], [4.923, 3.544, 5.733], [3.262, 8.699, 9.23], [9.679, 10.195, 7.588], [4.291, 10.329, 14.449], [2.732, 2.365, 21.9], [0.006, 2.357, 22.094], [4.136, 7.606, 22.39], [2.764, 0.608, 23.851], [8.016, 0.609, 23.851], [8.546, 5.914, 15.225], [0.791, 0.652, 17.165], [10.5, 5.853, 22.099], [8.01, 4.108, 23.865], [1.428, 0.579, 19.708], [6.503, 2.479, 14.191], [3.743, 4.196, 20.292], [4.23, 5.934, 18.426], [9.383, 4.104, 22.39], [2.76, 4.105, 23.86], [0.325, 0.602, 23.909], [3.292, 10.068, 17.763], [2.723, 5.851, 21.902], [7.202, 4.873, 13.736], [7.973, 5.851, 21.904], [7.687, 5.659, 19.785], [7.983, 2.367, 21.904], [0.006, 9.352, 22.091], [6.703, 2.357, 18.036], [6.732, 7.414, 19.516], [1.474, 2.356, 23.482], [8.013, 7.604, 23.855], [1.253, 3.528, 19.703], [5.571, 7.611, 23.92], [2.718, 9.427, 19.793], [10.323, 4.066, 18.53], [5.758, 1.162, 16.165], [9.091, 4.045, 20.266], [4.136, 4.108, 22.389], [6.725, 2.359, 23.487], [5.252, 9.356, 22.098], [4.163, 2.545, 18.388], [9.092, 0.568, 20.315], [7.602, 7.186, 16.343], [9.169, 7.587, 20.23], [1.2, 5.792, 18.394], [6.652, 0.557, 19.786], [0.321, 7.605, 23.914], [6.581, 3.24, 16.207], [5.576, 0.608, 23.912], [9.388, 7.602, 22.387], [5.569, 4.108, 23.918], [7.726, 9.241, 19.684], [4.142, 0.61, 22.386], [2.761, 7.604, 23.857], [6.72, 5.857, 23.49], [5.257, 2.36, 22.097], [7.825, 2.296, 19.785], [5.249, 5.859, 22.103], [10.333, 7.474, 18.442], [2.73, 9.355, 21.901], [2.749, 6.07, 19.714], [5.964, 7.206, 17.483], [9.405, 2.232, 18.413], [1.472, 9.352, 23.482], [6.518, 3.967, 20.135], [7.982, 9.355, 21.902], [2.736, 2.288, 19.82], [0.318, 4.103, 23.916], [9.393, 0.604, 22.384], [6.723, 9.356, 23.484], [4.013, 0.542, 20.184], [1.376, 7.924, 19.66], [1.469, 5.852, 23.486], [3.834, 7.747, 20.277], [5.344, 0.694, 18.222], [6.557, 5.19, 17.952], [7.485, 1.93, 12.02], [3.953, 2.264, 11.852], [5.822, 0.697, 14.436], [10.248, 0.556, 18.8], [6.127, 9.295, 18.017], [5.045, 0.762, 12.251], [9.31, 9.378, 18.375], [5.099, 4.238, 18.867], [0.86, 3.698, 16.759], [0.369, 4.596, 12.014], [10.352, 6.304, 16.224], [1.189, 5.185, 16.064], [1.845, 10.269, 14.872], [1.114, 8.571, 17.022], [4.65, 5.613, 12.082], [1.851, 10.004, 16.627], [5.29, 3.736, 12.041], [6.978, 10.15, 14.264], [5.002, 4.318, 15.834], [2.799, 5.743, 16.102], [6.976, 3.563, 12.698], [9.149, 5.773, 18.406], [8.332, 4.104, 15.985]]}, "structure_after_r2SCAN": {"cell_angstrom": [10.5, 10.5, 29.0], "elements": "O Si O O Si O O O O O O O Si Si O O Si Si O O Si O O O O O O Si Si O Si Si O Si Si Si O Si O O O Si Si O O O O O Si Si O O Si Si O O O O O O Si O O O O Si O O O O Si O O O O Hf O O Hf O O O O O O O Hf O O O O O O Hf O O O O Hf O O O Hf Hf O O Hf Hf O O O O O O O O Hf O Hf O Hf Hf O Hf O Hf O Hf O Hf Hf O Hf O O Hf O Hf Hf O O Hf O Hf O O Ga V Ga O O O Ga O O O V O O Ga V O O O O V O O", "tags": "111010100010011100000100100111111011000101011111000100100001010010110010122222112211112221212122112212111122211111121222122221212111212122211211111111111111111111111111", "positions_angstrom": [[4.073, 5.396, 10.275], [1.89, 8.081, 11.837], [10.015, 2.148, 10.978], [10.174, 3.996, 5.08], [3.013, -0.107, 13.596], [6.128, 1.006, 5.558], [5.558, 1.273, 9.97], [4.032, 7.667, 8.182], [0.287, 7.834, 7.396], [8.171, 8.088, 7.746], [2.802, 1.372, 12.919], [9.475, 1.37, 5.472], [5.433, 10.312, 6.453], [3.61, 4.174, 9.409], [9.839, 8.512, 9.708], [9.088, 10.303, 11.44], [9.619, 8.668, 8.146], [2.504, 10.096, 6.714], [2.319, 4.42, 5.459], [2.261, 8.677, 5.912], [0.765, 8.012, 5.852], [6.871, 6.979, 9.777], [1.303, 0.606, 6.341], [10.314, 9.224, 5.241], [8.386, 7.763, 11.776], [5.412, 8.695, 6.135], [7.575, 3.194, 5.382], [0.761, 5.545, 13.065], [5.397, 10.395, 10.876], [5.153, 6.707, 15.721], [6.868, 7.733, 11.209], [8.681, 1.245, 10.932], [10.318, 4.291, 9.631], [4.936, 7.294, 6.878], [4.397, 5.381, 15.219], [9.904, 3.758, 11.096], [6.409, 2.52, 7.685], [6.594, 1.3, 8.746], [6.242, 6.45, 7.325], [3.332, 2.84, 10.197], [8.523, 5.543, 8.304], [9.526, 8.788, 11.273], [10.264, 0.127, 6.125], [8.061, 1.225, 9.404], [9.873, 6.164, 13.544], [2.871, 9.141, 12.551], [5.788, 6.985, 12.103], [6.583, 9.332, 10.978], [9.132, 2.937, 5.789], [0.816, 5.0, 5.713], [6.099, 10.469, 7.935], [2.295, 7.934, 10.255], [6.217, 2.586, 6.059], [9.75, 4.507, 8.178], [1.871, 6.592, 12.477], [9.269, 3.171, 7.393], [0.504, 5.069, 7.311], [4.152, 6.164, 6.001], [0.719, 6.55, 5.148], [4.224, 9.568, 10.178], [3.755, 4.588, 6.232], [1.344, 4.711, 14.338], [2.544, 9.824, 8.306], [3.454, 4.271, 7.795], [0.398, 8.619, 12.056], [7.463, 6.754, 8.318], [4.009, 5.321, 13.659], [8.405, 4.156, 11.567], [3.888, 0.28, 6.312], [4.923, 3.544, 5.733], [3.278, 8.7, 9.221], [9.679, 10.195, 7.588], [4.423, 10.196, 14.394], [2.936, 2.017, 21.818], [0.21, 2.009, 22.013], [4.34, 7.258, 22.308], [2.968, 0.26, 23.769], [8.22, 0.261, 23.77], [8.74, 5.688, 15.157], [1.035, 0.373, 17.145], [10.704, 5.505, 22.017], [8.214, 3.76, 23.784], [1.638, 0.222, 19.66], [6.682, 2.34, 14.144], [3.947, 3.851, 20.213], [4.474, 5.612, 18.377], [9.587, 3.756, 22.309], [2.964, 3.757, 23.779], [0.529, 0.254, 23.828], [3.514, 9.757, 17.684], [2.927, 5.503, 21.821], [7.295, 4.766, 13.724], [8.177, 5.503, 21.823], [7.923, 5.32, 19.721], [8.186, 2.019, 21.823], [0.21, 9.004, 22.01], [6.939, 2.022, 17.982], [6.945, 7.048, 19.42], [1.677, 2.008, 23.401], [8.216, 7.256, 23.774], [1.482, 3.162, 19.575], [5.775, 7.263, 23.838], [2.935, 9.078, 19.71], [10.535, 3.718, 18.442], [5.964, 0.936, 16.089], [9.314, 3.706, 20.182], [4.34, 3.76, 22.308], [6.928, 2.011, 23.405], [5.456, 9.008, 22.017], [4.386, 2.206, 18.316], [9.305, 0.214, 20.231], [7.804, 6.894, 16.345], [9.374, 7.243, 20.137], [1.416, 5.448, 18.276], [6.874, 0.212, 19.71], [0.525, 7.257, 23.833], [6.785, 3.08, 16.239], [5.78, 0.26, 23.831], [9.592, 7.254, 22.306], [5.773, 3.76, 23.837], [7.946, 8.896, 19.607], [4.346, 0.261, 22.305], [2.964, 7.256, 23.776], [6.924, 5.509, 23.409], [5.461, 2.012, 22.016], [8.042, 1.95, 19.714], [5.453, 5.511, 22.022], [10.542, 7.143, 18.326], [2.934, 9.007, 21.82], [2.962, 5.742, 19.628], [6.141, 6.908, 17.424], [9.622, 1.891, 18.341], [1.676, 9.004, 23.401], [6.738, 3.648, 20.062], [8.186, 9.007, 21.821], [2.952, 1.93, 19.746], [0.522, 3.755, 23.835], [9.597, 0.256, 22.303], [6.926, 9.008, 23.403], [4.233, 0.193, 20.099], [1.599, 7.569, 19.548], [1.672, 5.504, 23.405], [4.048, 7.407, 20.19], [5.572, 0.374, 18.148], [6.74, 4.751, 17.781], [7.581, 1.848, 11.933], [4.046, 2.2, 11.848], [5.976, 0.55, 14.361], [10.466, 0.218, 18.732], [6.332, 8.964, 17.939], [5.155, 0.703, 12.256], [9.53, 9.04, 18.292], [5.3, 3.893, 18.819], [0.989, 3.444, 16.624], [0.586, 4.362, 11.983], [10.546, 6.112, 16.181], [1.381, 4.97, 16.042], [1.981, 10.073, 14.821], [1.345, 8.293, 16.951], [4.766, 5.511, 12.058], [2.073, 9.73, 16.557], [5.402, 3.635, 12.012], [7.104, 9.988, 14.102], [5.147, 4.026, 15.698], [3.006, 5.48, 16.103], [7.077, 3.433, 12.708], [9.356, 5.423, 18.32], [8.544, 3.865, 15.854]]}, "run_times": ["melt and quench of 2 cells with the learned potential PET-MAD, 64 runs (168 atoms): 2,579 to 6,578 s each on 4 vCPUs (AMD EPYC, Intel Xeon).", "r²SCAN relaxation, 128 runs (168 atoms): 126 to 1,663 s each on 16 vCPUs (AMD EPYC, Intel Xeon).", "HSE06 single point, 4 runs (168 atoms): 616 to 1,709 s each on 16 vCPUs (AMD EPYC, Intel Xeon)."]}